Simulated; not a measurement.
{"formula": "TaVSe3", "space_group": "C2/m", "property": "magnetic ground state among collinear orders", "method": {"name": "r²SCAN+rVV10", "program": "dft", "known_error": "On insulators without a U in our tests, it told rightly whether a magnet has a net moment or is an antiferromagnet in 124 of 135, missed measured ordered moments by 0.4 μB on average, and gave an order to 9 of 22 that really have none. Its competing phases and elements may have used any of our builds. Put on one zero, their energies agreed within 0.13 meV per atom in nine of ten, but about one magnetic run in fifty ended in another state."}, "notes": ["The moments are spins alone, and a site's is that within a sphere whose radius is about 0.4 of its atom's shortest bond.", "The values with spin–orbit coupling rest on a further run, with no atom moved and the spins started along c. All the others leave it out."], "caution": "Some of these results are doubtful; see the notes after them.", "structure": {"cell": {"a": 13.388, "b": 3.334, "c": 11.797, "beta": 124.88}, "sites": [["Ta", "4i", 0.1508, 0, 0.3947], ["V", "4i", 0.4491, 0, 0.8673], ["Se", "4i", 0.124, 0, 0.0247], ["Se", "4i", 0.23, 0, 0.6547], ["Se", "4i", 0.4759, 0, 0.2876]], "relaxed_in": "r²SCAN+rVV10", "starting_structure": "a calculated one from the Open Quantum Materials Database"}, "values": {"magnetic_order": "antiferromagnetic", "kind_of_order_is_decided_in_this_method": true, "net_moment_μB_per_formula_unit": 0.0, "site_moments_μB": {"Ta": [0.13, -0.13], "V": [1.37, -1.37]}, "with_spin_orbit": {"sizes_of_spin_moments_μB": {"V": 1.37}}, "without_it_on_the_same_k_points": {"sizes_of_spin_moments_μB": {"V": 1.37}}, "list_of_orders": [{"order": "the ground state's order (spins opposed in none of the V–V pairs at 2.60 Å, all at 3.33 Å and half at 6.90 Å)", "energy_meV_per_magnetic_atom": -133}, {"order": "spins opposed in all of the V–V pairs at 2.60 Å, all at 3.33 Å and half at 6.90 Å", "energy_meV_per_magnetic_atom": -55}, {"order": "spins opposed in all of the V–V pairs at 2.60 Å, none at 3.33 Å and none at 6.90 Å (1.0 μB on V)", "energy_meV_per_magnetic_atom": -49}, {"order": "spins opposed in all of the V–V pairs at 2.60 Å, none at 3.33 Å and all at 6.90 Å (1.0 μB on V)", "energy_meV_per_magnetic_atom": -10.5}, {"order": "parallel spins (0.6 μB on V)", "energy_meV_per_magnetic_atom": 0}]}, "ground_state": {"method": "r²SCAN+rVV10", "program": "dft", "energy_above_hull_meV_per_atom": 196}, "notes_on_the_results": {"notes": ["By their coarse meshes of k-points, the list's energies can be several meV off.", "Another structure of this formula, one from OQMD in space group C2/m too but with its atoms arranged differently, lies 46 meV per atom below the crystal.", "Spins are parallel out to 2.60 Å, and opposed in all of the V–V pairs at 3.33 Å and in all at 4.23 Å. The spins form alternating (110) layers, 3.2 Å apart.", "This is the lowest state found from 18 collinear starts. The list's distances and energies, per V, are from rougher runs with fewer k-points, on one structure close to the final one. With the two compared states relaxed and with the full k-points, this state lies 103 meV per V below the state without moments. The list leaves out further states, from −2.2 up.", "In its magnetic order, a distortion strains the crystal by up to 0.2% and shifts atoms by up to 0.03 Å, which is averaged out in the structure that is given.", "The ground state's band edges weren't searched for again with spin–orbit coupling, so its gap with that may be too wide.", "Calculated moments can open a gap as narrow as this crystal's in one that is really a metal, as r²SCAN's do in TaSe₂, though a real gap may also be wider."]}}